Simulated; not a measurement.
{"formula": "Ba4Fe2PtO10", "space_group": "Cmce", "property": "band gap and magnetic moments under pressure", "method": {"name": "r²SCAN+U (U = 2.5 eV on Fe), from cells of slightly less and more volume with the shape and atoms relaxed, at 0 K", "program": "dft", "known_error": "In our tests of r²SCAN on nine mostly stiff crystals without moments, the gap's dE/d ln V was on average 1.0 eV from the measured one and its dE/dP 7 meV per GPa, though a soft crystal's error per GPa can be many times that, and those tests say nothing of a magnet's slopes."}, "notes": ["The slopes leave out spin–orbit coupling, which can change them.", "The remaining notes are on the crystal's structure and ground state.", "In our tests on oxides, the gap in r²SCAN with a U missed measured ones by 0.5 eV on average, and was about as often too wide as too narrow.", "r²SCAN+U can choose the wrong magnetic order, or give one to a crystal that really has none."], "caution": "The crystal's structure or ground state is in some doubt; see the notes after the results.", "values": {"gap_slope_with_pressure_meV_per_GPa": 11.3, "gap_slope_with_log_volume_eV": -1.16, "least_direct_gap_slope_with_log_volume_eV": -1.34, "log_moment_slope_with_log_volume": 0.21, "hydrostatic_bulk_modulus_GPa": 103}, "structure": {"cell": {"a": 5.764, "b": 13.171, "c": 13.132}, "sites": [["Ba", "8f", 0, 0.0313, 0.3601], ["Ba", "8f", 0, 0.2389, 0.1116], ["Fe", "8f", 0, 0.1331, 0.8443], ["Pt", "4a", 0, 0, 0], ["O", "8e", 0.25, 0.3759, 0.25], ["O", "8f", 0, 0.0267, 0.151], ["O", "8f", 0, 0.2296, 0.3443], ["O", "16g", 0.2266, 0.1103, 0.9632]], "relaxed_in": "r²SCAN+U (U = 2.5 eV on Fe)", "starting_structure": "a guess, made by putting other elements into another crystal's structure, and relaxing or resizing it with learned potentials"}, "ground_state": {"method": "r²SCAN+U", "program": "dft", "energy_above_hull_meV_per_atom": 0, "band_gap_eV": 0.42, "band_gap_with_spin_orbit_eV": 0.39, "magnetic_order": "ferromagnetic", "kind_of_order_is_decided_in_this_method": false}, "notes_on_the_results": {"notes": ["With 2% less and more volume (steps of 0.02 in ln V), and the shape and atoms relaxed, in the same magnetic order, the pressure changes by +2.15 and −1.95 GPa, which is a bulk modulus of 103 GPa. Each 1% of volume changes a by 0.32%, b by 0.28% and c by 0.40%.", "The r²SCAN+U gap changes by +24 meV when squeezed and by −22 meV when stretched, so dE/d ln V is −1.16 eV and dE/dP is 11.3 meV per GPa.", "The least direct gap changes by +26 meV when squeezed and by −27 meV when stretched, so its dE/d ln V is −1.34 eV and its dE/dP is 13.0 meV per GPa.", "The integral of the spin density's size, which is 0.52 μB per atom, changes by −0.40% when squeezed and by +0.42% when stretched, so d ln m/d ln V is 0.21. The net moment doesn't change.", "The remaining notes are on the crystal's structure and ground state.", "The magnetic order is undecided, since the lowest states are too close to rank with confidence.", "The gap depends on the order: in r²SCAN+U and on the same k-points, another state, with opposed spins and no net moment, has a gap that is 0.07 eV wider."]}, "run_times": {"this_property": ["r²SCAN+U relaxation in a fixed cell, 6 runs (34 atoms, 80 k-points, spin-polarised): from 32 s (2 steps) to 4.5 min (6 steps) on 16 vCPUs, summing to 12 min.", "r²SCAN+U single point with band energies, 3 runs (34 atoms, 80 k-points, bands at 22 k-points, spin-polarised): 58 to 59 s each on 16 vCPUs (Intel Xeon), summing to 2.9 min.", "Together these used 3.8 vCPU-hours."]}}